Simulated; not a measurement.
{"formula": "Na2InPuTe4", "space_group": "P2/m", "property": "electric field gradients and quadrupole couplings", "method": {"name": "r²SCAN+rVV10", "program": "dft", "known_error": "In our tests on 74 crystals, none a known magnet or with a U, 83 quadrupole couplings lay typically 10% from the measured ones, but small ones can be far off, and in four salts with nearly degenerate d orbitals Fe's Mössbauer splittings were mostly 1.6 to 3 times too large."}, "notes": ["The gradients are for atoms at rest. Vzz is the tensor's principal value of largest size. A coupling is the size of eQVzz/h, for the isotope's tabulated quadrupole moment Q (Stone, IAEA, INDC(NDS)-0833, 2021). A site's number counts its element's sites in the structure's order.", "Spin–orbit coupling is left out, which can move the gradients at and beside In, Pu and Te. In our tests it moved some heavy elements' by next to nothing, and Bi's in Bi₂Se₃ by over half.", "The gradients are those of the magnetic state, whose order, uneven filling of the orbitals or slight distortion can give a site a gradient or an asymmetry that the structure's symmetry forbids. Where it makes a site's atoms differ, the largest is given. An NQR line leaves out the hyperfine field of that order, which would split it.", "The remaining notes are on the crystal's structure and ground state.", "A partly filled 5f shell has several states in r²SCAN, and a calculation can end in one that is up to 0.1 eV per atom above the lowest, with another gap and another ranking of the magnetic orders. In our tests, r²SCAN's volumes for metals with moments on plutonium ran from 6% too small to 10% too large.", "The ground state's moments on plutonium are the spins alone, without the orbital moments that spin–orbit coupling brings. The real moments on plutonium, and their order, may be quite different, and in many such metals they vanish.", "DFT can miss strong correlation in the 5f bands of plutonium, so the real states at the Fermi level may be quite different.", "r²SCAN+rVV10 can give a metal moments that are too large, or that the real one lacks, and can choose the wrong order."], "caution": "The crystal's structure or ground state is in some doubt; see the notes after the results.", "values": {"sites": {"Na1": {"Vzz_1e21_V_per_m2": -0.12, "asymmetry": 0.65, "isotope": "23Na", "quadrupole_coupling_size_MHz": 0.309, "highest_NQR_line_MHz": 0.165}, "Na2": {"Vzz_1e21_V_per_m2": -0.23, "asymmetry": 0.29, "isotope": "23Na", "quadrupole_coupling_size_MHz": 0.581, "highest_NQR_line_MHz": 0.295}, "In": {"Vzz_1e21_V_per_m2": 4.68, "asymmetry": 0.19, "Vzz_axis": "towards a neighbouring Te", "isotope": "115In", "quadrupole_coupling_size_MHz": 87.4, "highest_NQR_line_MHz": 14.5}, "Pu": {"Vzz_1e21_V_per_m2": null}, "Te1": {"Vzz_1e21_V_per_m2": -23.5, "asymmetry": 0.49}, "Te2": {"Vzz_1e21_V_per_m2": 18.2, "asymmetry": 0.19}}}, "structure": {"cell": {"a": 7.677, "b": 4.375, "c": 7.864, "beta": 109.05}, "sites": [["Na", "1a", 0, 0, 0], ["Na", "1e", 0.5, 0.5, 0], ["In", "1f", 0, 0.5, 0.5], ["Pu", "1g", 0.5, 0, 0.5], ["Te", "2m", 0.2302, 0, 0.727], ["Te", "2n", 0.2499, 0.5, 0.2598]], "relaxed_in": "r²SCAN+rVV10", "starting_structure": "a calculated one from the Alexandria database"}, "ground_state": {"method": "r²SCAN+rVV10", "program": "dft", "energy_above_hull_meV_per_atom": 43, "magnetic_order": "antiferromagnetic", "kind_of_order_is_decided_in_this_method": false}, "notes_on_the_results": {"notes": ["In 10²¹ V/m², Vzz comes out as +6.35 (asymmetry 0.01) at Pu. That isn't given as a value, since the f shell may be partly filled, and this calculation can't be relied on for which of its orbitals are filled.", "By Löwdin's projections, In's p orbital along the axis of Vzz holds 0.54 electrons, and the two across it 0.57 each on average. These counts move charge from anions to cations, so they compare only between sites with like neighbours, and to about 0.03 electron. In our tests an imbalance of under 0.2 electron followed the gradient poorly.", "At Na1, Na2, Te1 and Te2, a coarser mesh of k-points may change the gradient by up to a quarter, or by 0.04 × 10²¹ V/m² where it is small.", "The remaining notes are on the crystal's structure and ground state.", "The magnetic order is undecided, since the lowest states are too close to rank with confidence.", "Spin–orbit coupling takes the ground state's density of states at the Fermi level from 0.12 to 0.18 per eV per atom."]}, "run_times": {"this_property": ["r²SCAN+rVV10 single point with electric field gradients, 2 runs (16 atoms, spin-polarised): 4.0 min (210 k-points) and 8.7 min (384 k-points) on 16 vCPUs (Intel Xeon).", "r²SCAN+rVV10 single point (16 atoms, 210 k-points, spin-polarised): 4.9 min on 16 vCPUs (Intel Xeon).", "Together these used 4.7 vCPU-hours."]}}